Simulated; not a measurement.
{"formula": "La5IrAu2N", "space_group": "Cmc2_1", "property": "Mössbauer parameters", "of": {"nucleus": "197Au"}, "method": {"name": "r²SCAN", "program": "dft", "known_error": "Those of linear gold(I) were 11 to 38% too small, and those of square-planar gold(III) up to 1.9 mm/s off, most of all where the measured one is near zero."}, "notes": ["Spin–orbit coupling is left out, which can move the gradients at and beside Ir and Au. In our tests it moved some heavy elements' by next to nothing, and Bi's in Bi₂Se₃ by over half.", "The line was fitted to shifts from −1.47 to +2.45 mm/s, so one outside that range may be further off."], "structure": {"cell": {"a": 4.177, "b": 18.097, "c": 13.352}, "sites": [["La", "4a", 0, 0.0032, 0], ["La", "4a", 0, 0.1435, 0.2283], ["La", "4a", 0, 0.1827, 0.6113], ["La", "4a", 0, 0.219, 0.9026], ["La", "4a", 0, 0.4586, 0.2375], ["Ir", "4a", 0, 0.2953, 0.257], ["Au", "4a", 0, 0.3679, 0.5477], ["Au", "4a", 0, 0.3932, 0.9054], ["N", "4a", 0, 0.0482, 0.6533]], "relaxed_in": "r²SCAN", "starting_structure": "a calculated one from the Alexandria database"}, "values": {"sites": {"Au1": {"isomer_shift_mm_per_s": null, "quadrupole_splitting_mm_per_s": 1.96, "Vzz_1e21_V_per_m2": 16.7, "asymmetry": 0.8, "Vzz_axis": "along a"}, "Au2": {"isomer_shift_mm_per_s": null, "quadrupole_splitting_mm_per_s": -2.94, "Vzz_1e21_V_per_m2": -27.6, "asymmetry": 0.14, "Vzz_axis": "at 60° to its shortest bond (to La)"}}}, "ground_state": {"method": "r²SCAN", "program": "dft", "energy_above_hull_meV_per_atom": 21, "magnetic_order": "none"}, "notes_on_the_results": {"notes": ["The parameters are for atoms at rest. Velocities are for the γ ray of 77.3 keV. The splitting has the sign of eQVzz, for the ground level's tabulated quadrupole moment Q of +547 mb (Stone, IAEA, INDC(NDS)-0833, 2021). A site's number counts its element's sites in the structure's order.", "At Au1 the isomer shift comes out as +7.44 mm/s.", "At Au2 the isomer shift comes out as +7.24 mm/s.", "By Löwdin's projections in the DFT code, Au1's d orbitals hold 9.60 electrons, and dxy + dx²−y² − (dxz + dyz)/2 − dz² is +0.01, with z along the axis of Vzz; Au2's d orbitals hold 9.60 electrons, and dxy + dx²−y² − (dxz + dyz)/2 − dz² is −0.01, with z along the axis of Vzz. These counts move charge from anions to cations, so they compare only between sites with like neighbours, and to about 0.03 electron. A positive imbalance makes Vzz more positive, but uneven p orbitals, which aren't counted, often outweigh it.", "The isomer shift is against a source in Pt, from the density at the nucleus by a straight line that is fitted to the measured shifts of 12 sites. It misses those by nearly a fifth of their range, so the shift isn't given as a value."]}, "run_times": {"this_property": ["r²SCAN single point with electric field gradients (18 atoms, 432 k-points): 3.6 min on 16 vCPUs (Intel Xeon).", "r²SCAN single point with electric field gradients on a coarser k-mesh as a check (18 atoms, 180 k-points): 2.9 min on 4 vCPUs (Intel Xeon).", "r²SCAN single point (18 atoms, 180 k-points): 51 s on 16 vCPUs (AMD EPYC).", "Together these used 82 vCPU-minutes."]}}